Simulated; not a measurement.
{"formula": "Tl2CuBrCl3", "space_group": "Cmmm", "property": "magnetic ground state among collinear orders", "method": {"name": "r²SCAN+U+rVV10 (U = 3 eV on Cu)", "program": "dft", "known_error": "It can choose the wrong order, or give one to a crystal that really has none, and on three antiferromagnets of divalent Cu in our tests, r²SCAN with a U made the strongest coupling 1.3 to 1.9 times the measured one. Its competing phases and elements may have used any of our builds. Put on one zero, their energies agreed within 0.13 meV per atom in nine of ten, but about one magnetic run in fifty ended in another state."}, "notes": ["The moments are spins alone, and a site's is that within a sphere whose radius is about 0.4 of its atom's shortest bond.", "A label such as Cl2 counts that element's sites, in the structure's order.", "The values with spin–orbit coupling rest on a further run, with no atom moved and the spins started along c. All the others leave it out.", "In our tests on five chlorides and bromides, the gap in r²SCAN with a U was up to 1.5 eV too narrow.", "Where Cu is beyond divalent, the gap and the moments can be false: r²SCAN with a U gave both to LaCuO₃, whose films are paramagnetic metals (Wang et al., arXiv:2504.07369, 2025).", "With a U, an order of the d orbitals can distort a crystal far more than it really does."], "caution": "Some of these results are doubtful; see the notes after them.", "values": {"magnetic_order": "antiferromagnetic", "kind_of_order_is_decided_in_this_method": true, "net_moment_μB_per_formula_unit": 0.0, "site_moments_μB": {"Cu": [0.53, -0.53], "Cl2": [0.07, -0.07]}, "with_spin_orbit": {"sizes_of_spin_moments_μB": {"Cu": 0.53}}, "without_it_on_the_same_k_points": {"sizes_of_spin_moments_μB": {"Cu": 0.53}}, "list_of_orders": [{"order": "spins opposed in all of the Cu–Cu pairs at 4.74 Å, all at 5.46 Å and half at 7.43 Å", "energy_meV_per_magnetic_atom": -47}, {"order": "spins opposed in all of the Cu–Cu pairs at 4.74 Å, none at 5.46 Å and none at 7.43 Å", "energy_meV_per_magnetic_atom": -47}, {"order": "the ground state's order (spins opposed in all of the Cu–Cu pairs at 4.74 Å, none at 5.46 Å and all at 7.43 Å)", "energy_meV_per_magnetic_atom": -47}, {"order": "spins opposed in half of the Cu–Cu pairs at 4.74 Å, none at 5.46 Å and none at 7.43 Å", "energy_meV_per_magnetic_atom": -23}, {"order": "parallel spins", "energy_meV_per_magnetic_atom": 0}]}, "structure": {"cell": {"a": 5.456, "b": 13.827, "c": 4.741}, "sites": [["Tl", "4i", 0, 0.1557, 0], ["Cu", "2c", 0.5, 0, 0.5], ["Br", "2d", 0, 0, 0.5], ["Cl", "2b", 0.5, 0, 0], ["Cl", "4j", 0, 0.3356, 0.5]], "relaxed_in": "r²SCAN+U+rVV10 (U = 3 eV on Cu)", "starting_structure": "a calculated one from the Alexandria database"}, "ground_state": {"method": "r²SCAN+U+rVV10", "program": "dft", "energy_above_hull_meV_per_atom": 39}, "notes_on_the_results": {"notes": ["By their coarse meshes of k-points, the list's energies can be several meV off.", "The crystal's relaxation began in space group Immm with 7 atoms in the primitive cell, and didn't keep that symmetry.", "Spins are opposed in all of the Cu–Cu pairs at 4.74 Å and in none at 5.46 Å. The pairs that Br or Cl bridges at over 140° are Cu–Cl–Cu at 4.74 Å (180°), all opposed; and Cu–Br–Cu at 5.46 Å (180°), all parallel.", "No state is clearly lower than this one, of those found from 21 collinear starts. The list's distances and energies, per Cu, are from rougher runs with fewer k-points, on one structure close to the final one. With the two compared states relaxed and with the full k-points, this state lies 28 meV per Cu below parallel spins. Started afresh on this order's own structure, and relaxed, parallel spins lie 28 meV per Cu above it. With the full k-points, and relaxed, the order that promised the most (at −47 in the rougher runs) lies 0.5 meV per Cu below this state. The list leaves out further states, from −9.6 up. In the list, the state at 0 is a metal.", "Parallel spins gain 71 meV per Cu by a distortion that changes the crystal's symmetry, to which an opposed order led, and the comparison allows for that.", "The electrons with a U may settle in several states, and this is the lowest that a search found in this cell. The orbitals with a U have less symmetry than the starting structure, and the atoms were free to follow."]}}